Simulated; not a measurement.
{"material": "amorphous SiO₂/largely crystalline HfO₂ with an oxide layer of 75% Tc and 25% Zr", "family": "dipole layers between amorphous silica and largely crystalline hafnia", "design": {"dopant": "Tc", "codopant": "Zr", "share": 25}, "added_cations_1e14_per_cm2": {"Tc": 5.44, "Zr": 1.81}, "method": "Learned potentials made this structure. NEP89 quenched the two films, and PET-MAD relaxed them, and then, with every mass set to 25 u, melted the middle of the stack at 5000 K, held it at 3200 K for 4.5 ps, cooled it to 1400 K in 9 ps and then to 100 K, and relaxed it. r²SCAN at 500 eV (PAW, Γ point, dipole correction) then relaxed it for up to 12 steps, towards 0.12 eV/Å. Atoms tagged 0 stayed where the potentials put them, and those tagged 2 moved as one body. The undoped stacks' and crystalline oxides' values were calculated beforehand in the DFT code, with the same PAW files. A threshold shift is the vacuum step of a blank, which is the same stack with a layer of HfO₂, less this stack's. In trials with Tc alone, no chain of bonds joined the silica to the hafnia in 8 of 11 cells. The shift of such a cell is that of two separate faces with the oxide between them, and not of a bonded gate stack.", "check_against_measurements": "This method missed its check: for six elements, differences between mean shifts were 0.32 V off, where 0.25 was allowed and predicting no change gives 0.44. That supports a large change's direction, and not its size. The other quantities are unchecked. No measured shift was compared for Tc. No measured shift was compared for Zr.", "limits": "There is no silicon channel, gate metal or fixed charge, and the layer was put at the interface by hand. The potentials have no explicit long-range electrostatics. PET-MAD's energies favour large dipoles more than r²SCAN's do, so it probably exaggerates differences between layers. The slab's free faces can set its gap. The melt's height is fixed by an assumed volume for each oxide, which the added thickness mostly repeats.", "note": "This is one small glass. Its step scatters from glass to glass by 0.6 to 1.2 V, depending on the layer, so only the mean of many is a prediction. A state's shares are as the DFT code divides it among the atoms, and another division would give other shares.", "zero_of_the_shifts": "The blank only adds HfO₂ to HfO₂, which should shift nothing, yet its vacuum step lies 0.26 ± 0.05 V from that of the stack with no layer, for an unknown cause. So the zero of these shifts is unsure by about that much, and those from the blank were mostly more negative than the measured ones. This layer's mean shift is negative from the blank and positive from the stack with no layer, so the calculation doesn't show which way it moves a threshold.", "left_out_of_the_mean_because": "the gap was under 0.2 eV", "r2SCAN": {"vacuum_step_hafnia_less_silica_eV": -1.407, "slab_gap_eV": 0.042, "highest_filled_state_shares": {"O": 0.93, "Si": 0.06, "Hf": 0.0, "Tc": 0.01, "Zr": 0.0}, "lowest_empty_state_shares": {"O": 0.49, "Si": 0.01, "Hf": 0.0, "Tc": 0.49, "Zr": 0.02}, "threshold_shift_V": -0.164, "largest_force_left_eV_per_angstrom": 0.257, "dopants": {"Tc": {"effective_coordination_number": 3.94, "oxygen_bond_angstrom": 1.724, "share_of_its_oxygens_on_Si": 0.08, "share_of_its_oxygens_on_Hf": 0.44}, "Zr": {"effective_coordination_number": 4.62, "oxygen_bond_angstrom": 2.045, "share_of_its_oxygens_on_Si": 0.45, "share_of_its_oxygens_on_Hf": 0.27}}, "Si_O_Si_bridges": 43, "oxygens_on_one_Si": 10, "O_O_bonds": 0}, "structure_from_the_learned_potentials": {"cell_angstrom": [10.5, 10.5, 31.0], "elements": "O Si Si O O Si Si O O Si O O O O O O Si Si O O O O O Si O O O O O Si O O Si Si Si O O O O O Si O Si O O Si O Si O O O O O O Si Si Si O Si O Si O O O O O Si Si Si O O O O O O O Hf O O Hf Hf O Hf O Hf O O Hf O O O Hf O O Hf O Hf O O Hf O O O O Hf O O O Hf Hf O O O Hf O Hf O Hf O O O Hf O Hf O Hf O O O Hf O O Hf O O Hf O Hf O O O Hf O O Tc O O O O O Tc Tc Tc O O O O Tc O O O O O Tc O O O O O O O O O O O Zr Zr", "tags": "011101101001001000001100111100000101100011010011010001100011010011011000122121121211212112122221111211222212211222212111211221121211122122112122111111111111111111111111111111111", "positions_angstrom": [[3.617, 1.126, 7.152], [7.284, 1.14, 13.477], [8.61, 9.85, 11.269], [8.375, 0.583, 10.209], [2.63, 7.328, 5.326], [5.554, 2.266, 11.329], [1.561, 1.311, 10.643], [6.095, 4.151, 5.563], [7.503, 6.614, 12.84], [1.507, 3.139, 5.948], [9.418, 0.23, 5.779], [1.729, 8.263, 9.645], [2.141, 4.634, 5.709], [0.182, 6.115, 5.771], [6.074, 2.814, 9.921], [10.441, 2.784, 5.616], [6.279, 2.517, 5.753], [1.749, 6.162, 6.102], [7.219, 9.412, 6.631], [8.988, 1.961, 7.702], [1.662, 7.892, 12.227], [8.104, 10.434, 12.705], [2.459, 2.173, 5.052], [8.832, 9.543, 6.732], [4.453, 3.424, 11.872], [4.281, 8.85, 10.532], [10.434, 6.731, 10.745], [2.182, 4.725, 13.856], [9.32, 8.074, 6.336], [2.61, 7.685, 8.421], [4.846, 8.746, 6.092], [6.202, 2.205, 7.352], [6.778, 5.261, 6.553], [7.352, 6.933, 11.192], [9.443, 6.507, 6.707], [0.315, 1.152, 9.636], [4.812, 0.836, 11.284], [1.699, 2.822, 7.543], [9.465, 6.393, 8.339], [7.808, 2.2, 5.301], [1.508, 1.95, 13.669], [5.8, 6.75, 10.77], [3.26, 8.761, 5.869], [10.228, 4.189, 9.791], [5.09, 1.649, 5.036], [9.194, 1.832, 6.078], [2.751, 1.943, 9.728], [0.729, 8.11, 10.906], [9.324, 9.931, 8.231], [8.14, 5.777, 10.46], [3.969, 6.852, 8.735], [2.619, 8.9, 7.347], [6.53, 4.688, 8.053], [10.167, 9.332, 11.213], [3.816, 10.043, 11.504], [3.077, 2.262, 8.179], [6.088, 8.315, 6.998], [6.265, 6.781, 6.508], [9.65, 5.642, 9.784], [1.194, 2.064, 12.058], [3.602, 1.123, 5.521], [4.957, 4.31, 14.511], [8.343, 5.433, 6.208], [1.749, 6.509, 7.709], [7.741, 8.488, 10.992], [0.455, 2.742, 14.601], [5.746, 3.326, 8.43], [9.378, 0.9, 8.933], [5.013, 7.676, 9.714], [5.972, 8.356, 8.631], [3.092, 10.142, 5.019], [4.138, 3.494, 8.279], [1.926, 9.641, 22.345], [0.44, 7.828, 23.958], [0.489, 9.579, 25.913], [0.41, 1.197, 21.536], [1.855, 9.578, 24.438], [4.615, 2.127, 21.574], [4.041, 7.593, 17.931], [7.104, 2.571, 24.456], [2.836, 0.911, 21.708], [5.692, 0.826, 23.968], [8.123, 3.12, 18.997], [3.345, 10.187, 16.187], [9.695, 4.322, 25.548], [4.931, 1.808, 16.88], [8.547, 9.575, 25.978], [0.275, 5.064, 18.677], [7.498, 2.348, 17.315], [8.215, 4.321, 24.17], [8.737, 9.568, 18.269], [7.103, 6.072, 24.456], [3.29, 9.576, 25.972], [8.549, 6.075, 25.978], [1.854, 2.577, 24.435], [6.682, 9.441, 22.325], [5.081, 8.28, 21.929], [8.45, 0.176, 21.207], [7.368, 7.089, 18.147], [7.107, 9.573, 24.452], [2.12, 2.736, 22.299], [8.924, 4.965, 19.61], [5.733, 2.571, 25.928], [5.688, 4.32, 23.97], [1.853, 6.078, 24.438], [2.97, 7.828, 24.154], [7.038, 2.546, 22.3], [8.218, 7.823, 24.164], [9.694, 7.824, 25.548], [1.374, 7.848, 21.429], [0.176, 9.305, 20.226], [5.689, 7.816, 23.969], [8.548, 2.571, 25.981], [9.696, 0.824, 25.547], [5.734, 6.069, 25.929], [9.538, 2.297, 15.931], [0.438, 4.326, 23.956], [3.226, 9.444, 18.962], [1.127, 8.108, 15.133], [6.54, 4.213, 19.994], [0.491, 2.577, 25.914], [1.341, 9.84, 16.068], [8.252, 4.886, 15.018], [4.437, 4.325, 25.55], [5.733, 9.573, 25.919], [7.246, 6.092, 20.356], [1.944, 6.226, 22.404], [2.972, 0.825, 24.152], [1.648, 9.13, 17.909], [4.437, 7.824, 25.55], [4.489, 10.14, 21.503], [0.885, 6.324, 20.161], [2.054, 4.501, 21.348], [2.968, 4.33, 24.154], [0.49, 6.075, 25.914], [6.226, 0.833, 21.604], [0.443, 0.831, 23.956], [4.438, 0.824, 25.548], [6.782, 1.485, 19.577], [2.496, 0.557, 19.828], [8.22, 0.823, 24.161], [5.553, 3.957, 21.842], [3.291, 2.576, 25.965], [3.291, 6.078, 25.969], [8.651, 6.302, 14.207], [5.852, 7.505, 20.363], [8.522, 7.573, 15.288], [10.368, 0.638, 16.447], [8.776, 7.598, 20.32], [10.304, 6.175, 13.698], [9.945, 0.39, 20.44], [8.809, 7.914, 18.593], [3.84, 4.4, 13.282], [3.126, 2.364, 13.874], [3.899, 9.644, 13.066], [8.247, 1.834, 14.546], [3.126, 8.138, 20.549], [6.112, 0.963, 17.74], [1.308, 3.772, 19.669], [3.554, 6.725, 15.304], [6.793, 5.782, 22.221], [5.087, 10.314, 18.677], [1.691, 0.431, 14.26], [3.553, 6.244, 16.986], [10.096, 7.073, 17.808], [1.974, 5.631, 17.418], [4.689, 5.04, 17.217], [9.569, 1.61, 19.228], [5.923, 0.673, 14.218], [3.951, 6.007, 12.693], [2.289, 10.437, 11.137], [6.819, 10.381, 16.69], [3.936, 4.825, 21.113], [9.684, 3.686, 17.512], [6.786, 2.238, 12.357], [3.971, 0.511, 14.509], [1.886, 6.906, 13.838]]}, "structure_after_r2SCAN": {"cell_angstrom": [10.5, 10.5, 31.0], "elements": "O Si Si O O Si Si O O Si O O O O O O Si Si O O O O O Si O O O O O Si O O Si Si Si O O O O O Si O Si O O Si O Si O O O O O O Si Si Si O Si O Si O O O O O Si Si Si O O O O O O O Hf O O Hf Hf O Hf O Hf O O Hf O O O Hf O O Hf O Hf O O Hf O O O O Hf O O O Hf Hf O O O Hf O Hf O Hf O O O Hf O Hf O Hf O O O Hf O O Hf O O Hf O Hf O O O Hf O O Tc O O O O O Tc Tc Tc O O O O Tc O O O O O Tc O O O O O O O O O O O Zr Zr", "tags": "011101101001001000001100111100000101100011010011010001100011010011011000122121121211212112122221111211222212211222212111211221121211122122112122111111111111111111111111111111111", "positions_angstrom": [[3.617, 1.126, 7.152], [7.329, 1.052, 13.4], [8.631, 9.776, 11.212], [8.39, 0.546, 10.202], [2.63, 7.328, 5.326], [5.594, 2.17, 11.27], [1.608, 1.253, 10.625], [6.095, 4.151, 5.563], [7.577, 6.496, 12.774], [1.507, 3.139, 5.948], [9.418, 0.23, 5.779], [1.731, 8.278, 9.627], [2.141, 4.634, 5.709], [0.182, 6.115, 5.771], [6.118, 2.758, 9.887], [10.441, 2.784, 5.616], [6.279, 2.517, 5.753], [1.749, 6.162, 6.102], [7.219, 9.412, 6.631], [8.988, 1.961, 7.702], [1.702, 7.846, 12.18], [8.101, 10.316, 12.651], [2.459, 2.173, 5.052], [8.832, 9.543, 6.732], [4.454, 3.32, 11.747], [4.319, 8.742, 10.617], [10.465, 6.685, 10.717], [2.295, 4.628, 13.84], [9.32, 8.074, 6.336], [2.61, 7.685, 8.421], [4.846, 8.746, 6.092], [6.202, 2.205, 7.352], [6.778, 5.261, 6.553], [7.411, 6.835, 11.105], [9.443, 6.507, 6.707], [0.33, 1.111, 9.657], [4.872, 0.736, 11.23], [1.699, 2.822, 7.543], [9.465, 6.393, 8.339], [7.808, 2.2, 5.301], [1.648, 1.896, 13.645], [5.861, 6.661, 10.696], [3.26, 8.761, 5.869], [10.334, 4.155, 9.723], [5.09, 1.649, 5.036], [9.194, 1.832, 6.078], [2.786, 1.885, 9.712], [0.745, 8.067, 10.88], [9.324, 9.931, 8.231], [8.209, 5.654, 10.434], [3.969, 6.852, 8.735], [2.619, 8.9, 7.347], [6.53, 4.688, 8.053], [10.193, 9.286, 11.208], [3.858, 9.981, 11.527], [3.077, 2.262, 8.179], [6.088, 8.315, 6.998], [6.265, 6.781, 6.508], [9.718, 5.581, 9.735], [1.308, 2.013, 12.052], [3.602, 1.123, 5.521], [5.154, 4.236, 14.304], [8.343, 5.433, 6.208], [1.749, 6.509, 7.709], [7.802, 8.39, 10.92], [0.587, 2.718, 14.53], [5.746, 3.326, 8.43], [9.392, 0.899, 8.928], [5.036, 7.633, 9.708], [5.972, 8.356, 8.631], [3.092, 10.142, 5.019], [4.138, 3.494, 8.279], [2.365, 9.533, 22.048], [0.939, 7.747, 23.666], [0.988, 9.498, 25.621], [0.919, 1.21, 21.216], [2.354, 9.496, 24.146], [5.03, 2.029, 21.314], [4.376, 7.521, 17.658], [7.603, 2.489, 24.165], [3.257, 0.787, 21.384], [6.191, 0.744, 23.676], [8.402, 2.962, 18.866], [3.372, 10.039, 16.29], [10.194, 4.24, 25.257], [5.114, 1.578, 16.587], [9.046, 9.494, 25.686], [0.621, 4.815, 18.585], [7.644, 2.303, 17.154], [8.714, 4.239, 23.878], [9.183, 8.981, 17.219], [7.603, 5.99, 24.164], [3.789, 9.494, 25.681], [9.048, 5.994, 25.686], [2.354, 2.495, 24.144], [7.178, 9.307, 22.003], [5.588, 8.186, 21.65], [8.863, 0.35, 21.271], [7.592, 6.565, 17.599], [7.606, 9.491, 24.16], [2.613, 2.621, 22.052], [9.315, 4.698, 19.587], [6.233, 2.49, 25.637], [6.187, 4.239, 23.678], [2.352, 5.996, 24.146], [3.469, 7.747, 23.862], [7.456, 2.507, 22.005], [8.717, 7.741, 23.873], [10.193, 7.742, 25.256], [1.793, 7.764, 21.12], [0.346, 9.202, 20.198], [6.188, 7.735, 23.678], [9.047, 2.489, 25.69], [10.195, 0.743, 25.255], [6.233, 5.988, 25.637], [9.632, 2.245, 15.784], [0.937, 4.245, 23.665], [3.384, 9.382, 18.458], [1.229, 7.977, 15.009], [6.838, 4.144, 19.705], [0.99, 2.496, 25.622], [1.325, 9.71, 15.982], [8.387, 4.689, 14.864], [4.936, 4.244, 25.259], [6.232, 9.492, 25.628], [7.643, 5.97, 20.07], [2.466, 6.197, 22.114], [3.471, 0.744, 23.86], [1.599, 8.959, 17.797], [4.936, 7.743, 25.259], [4.916, 10.022, 21.332], [1.17, 6.149, 19.968], [2.422, 4.395, 21.173], [3.467, 4.248, 23.862], [0.989, 5.994, 25.623], [6.631, 0.746, 21.412], [0.942, 0.749, 23.664], [4.937, 0.742, 25.257], [7.104, 1.312, 19.37], [2.907, 0.464, 19.495], [8.72, 0.742, 23.87], [5.917, 3.862, 21.586], [3.79, 2.495, 25.673], [3.79, 5.997, 25.678], [8.778, 6.116, 14.062], [6.292, 7.42, 20.036], [8.696, 7.382, 15.163], [10.439, 0.593, 16.284], [9.136, 7.453, 19.542], [10.417, 6.014, 13.536], [10.284, 0.338, 20.353], [9.083, 7.41, 17.792], [3.934, 4.305, 13.178], [3.271, 2.301, 13.861], [3.946, 9.635, 13.103], [8.333, 1.756, 14.415], [3.398, 8.104, 20.073], [6.358, 0.855, 17.516], [1.706, 3.548, 19.519], [3.704, 6.609, 15.151], [7.218, 5.733, 21.935], [5.395, 10.218, 18.457], [1.836, 0.394, 14.281], [3.9, 6.113, 16.806], [10.395, 6.428, 17.218], [2.42, 5.415, 17.365], [5.125, 4.989, 16.934], [9.807, 1.311, 18.976], [5.991, 0.573, 14.17], [3.948, 5.918, 12.552], [2.34, 10.385, 11.136], [7.143, 10.298, 16.503], [4.295, 4.704, 20.858], [9.898, 3.503, 17.426], [6.811, 2.164, 12.311], [4.074, 0.453, 14.591], [1.99, 6.773, 13.719]]}, "run_times": ["melt and quench of 2 cells with the learned potential PET-MAD, 64 runs (177 atoms): 2,389 to 5,946 s each on 4 vCPUs (AMD EPYC, Intel Xeon).", "r²SCAN relaxation, 128 runs (177 atoms): 175 to 1,146 s each on 16 vCPUs (AMD EPYC, Intel Xeon).", "HSE06 single point, 2 runs (177 atoms): 829 to 1,433 s each on 16 vCPUs (AMD EPYC, Intel Xeon)."]}